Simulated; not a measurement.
{"fragment": "C", "formula": "C", "covered_by": "I*, 3 in the cell, or 3.0 a nm²", "face": "Rh(111)", "about": "Part of a network of reactions for the thermal atomic layer deposition of Rh on itself. The slab was cut from the crystal at rev-vdW-DF2's lattice (a = 3.811 Å), and is 6.6 Å thick, with its lowest 50% of atoms held. In rev-vdW-DF2's tests of this slab with Cl, CO and an adatom, a finer k-mesh than the energies' moved an energy of adsorption by up to 0.01 eV (0.6%), a wider cell (where the site was the same) by 0.04 eV (2.1%), and more held layers by 0.06 eV (3.0%), where the percentages are of those energies' mean size. The clean slab has no moment in rev-vdW-DF2, but r²SCAN+rVV10 has a magnetic state that is 3 meV an atom lower, which isn't used.", "method": "Plane-wave PAW DFT in our DFT code. rev-vdW-DF2 made the structures and vibrations, from starts that learned potentials proposed, and r²SCAN+rVV10, optB88-vdW and RPBE are single points on those structures. optB88-vdW is close kin to rev-vdW-DF2, so their agreement shows little. RPBE has no dispersion, so it binds large fragments too weakly, to the slab and to each other. A star marks what is adsorbed. Energies are electronic, with no zero-point energy unless they say so. PET-MAD ran with D3 dispersion. The slab is Rh64, with its lowest 32 atoms held, in a cell of 1.01 nm² by 22.5 Å, with a dipole correction. Its k-mesh is 2×2 shifted for structures and 3×3 shifted for energies, which are extrapolated from a Gaussian smearing of 0.2 eV. Each energy had a search for lower electronic states. rev-vdW-DF2's also tested for a magnet, and the other methods have spin only where it found one. In a bond or a structure the slab's atoms are marked (s) and the layer's (l), and z is from the slab's highest atom under the layer alone. Atoms count as bonded within 1.22 times the sum of their covalent radii plus 0.1 Å, and hollows of different stacking aren't told apart. Wavenumbers are with the slab held still, so by the reduced mass the stretch of a bond to one of its atoms is too low, by up to about half where that atom is much the lighter. The layer is held still too, so the stretch of a heavy atom's bond to one of its light atoms can be several times too low. The layer's copies are spectators, and whatever the equation names is added to them. Every structure has that same count, which stay whole on the slab but are arranged anew, and its energy is taken against the layer alone, as its own search arranged it, which needn't be the lowest way. What is added can squeeze the spectators into the rest of a small cell, which can cost more than on a wide face at this coverage. Only a metal atom that is added, bare or in a complex, may bond to spectators, and not if one of its ligands is their like. Any other bond to one counts as another species, and so as another step. Whether such a layer would form, or last at a process's temperature, isn't tested here.", "the_layer_alone_in_rev-vdW-DF2": {"copies_by_their_bonds": {"I to 3 Rh": 3}}, "known_errors": ["Against 9 binding energies of H, O and small molecules on Ru, Rh and Ir, derived from measurements, the mean absolute error was 0.33 eV (29% of the mean size) in rev-vdW-DF2, 0.49 (43%) in r²SCAN+rVV10, 0.33 (29%) in optB88-vdW and 0.29 (25%) in RPBE. In rev-vdW-DF2, all of them were too strong. RPBE's error is mostly that of NH₃ and two alkanes, which it binds too weakly or not at all. In rev-vdW-DF2, 7 differences between them of over 0.2 eV (0.61 on average) were 25% off, and 100% had the right sign. So rev-vdW-DF2 missed our pass mark (0.2 eV and 25%, with differences under 50% off and 85% right in sign). Trends between faces are barely tested. No measured case had a halogen, a precursor or a large ligand, or was on Mo or a compound.", "That check is of clean faces. Among spectators only two values were checked, water's binding among O on Ru and CO's barrier to burning among O on Rh (with 0.44 of a layer, against the measured 0.5), and the mean absolute error was 0.18 eV (20% of the mean size) in rev-vdW-DF2, 0.33 (37%) in r²SCAN+rVV10, 0.18 (21%) in optB88-vdW and 0.27 (30%) in RPBE. These are too few for a pass.", "A lower arrangement may exist. A fragment that is no step's reactant has seldom had such a start.", "Of 161 random states and tops on covered faces, a search twice as long from another seed found one lower by over 0.1 eV for 29 (18%), by 1.12 eV at most, and only a higher one for 25. It found one for 1 of the 2 that had none.", "In 14 random cases with no spin in the narrower cells, VASP's r²SCAN+rVV10 gave the saddles' heights over their two ends within 0.008 eV of this program's on average (1.0% of their mean size), and 0.04 eV at worst."], "search": "The learned potential PET-MAD relaxed 72 starts, and then 32 changes to the lowest. Another learned potential relaxed the lowest again. DFT relaxed 5 of the proposed structures.", "reaction": "CH4(g) → C* + 2 H2(g)", "its_energy_eV": {"covered": {"rev-vdW-DF2": 1.49, "r²SCAN+rVV10": 1.52, "optB88-vdW": 1.55, "RPBE": 1.86, "range": "0.37 eV, 23% of their mean size (0.06 eV without RPBE)", "signs": "agree"}, "clean": {"rev-vdW-DF2": 1.39, "r²SCAN+rVV10": 1.4, "optB88-vdW": 1.47, "RPBE": 1.76}}, "rise_from_the_clean_face_eV": {"rev-vdW-DF2": 0.1, "r²SCAN+rVV10": 0.12, "optB88-vdW": 0.09, "RPBE": 0.1, "range": "0.03 eV, 29% of their mean size (0.03 eV without RPBE)", "signs": "agree"}, "in_rev-vdW-DF2": {"bonded": "C to 3 Rh", "bonded_on_the_clean_face": "C to 3 Rh", "bonds_to_the_slab_Å": {"C1–Rh(s)": [1.89, 1.89, 1.89]}, "bader_charge_e": -0.41, "work_function_eV": {"the_layer_alone": 4.59, "with_it": 4.65}, "wavenumbers_cm-1": "502 508 559", "to_the_nearest_spectators_Å": ["C1–I(l) 4.32", "C1–I(l) 4.32", "C1–I(l) 5.72"], "structure_Å": "C1 0.00 0.00 1.00; Rh(s) -1.41 -0.81 0.03; Rh(s) 1.40 -0.81 0.03; Rh(s) -0.01 1.62 0.03; I(l) 4.09 0.80 2.15; I(l) 1.35 -3.94 2.15; I(l) 1.35 5.44 2.16"}, "run_times": ["a search for a fragment's layers with the learned potential PET-MAD (74 atoms): 710 s on 16 vCPUs (AMD EPYC).", "anneals by molecular dynamics, and relaxations with a learned potential, and not DFT (67 atoms): 91 s on one shared H100.", "relaxations with a learned potential, and not DFT, 2 runs (67 to 68 atoms): 1 s each on one shared H100.", "rev-vdW-DF2 relaxation of a slab in our DFT code, 9 runs (67 to 68 atoms): 32 to 169 s each on 16 vCPUs (AMD EPYC, Intel Xeon).", "rev-vdW-DF2 single point on a slab in our DFT code, with a search for lower electronic states, 3 runs (67 to 68 atoms): 73 to 256 s each on 16 vCPUs (AMD EPYC, Intel Xeon).", "a search for a fragment's poses with the learned potential PET-MAD (65 atoms): 41 s on 16 vCPUs (AMD EPYC).", "a search for a fragment's poses among spectators with the learned potential PET-MAD (68 atoms): 219 s on 16 vCPUs (Intel Xeon).", "r²SCAN+rVV10 single point on a slab in our DFT code, with a search for lower electronic states, 2 runs (67 to 68 atoms): 119 to 180 s each on 16 vCPUs (AMD EPYC).", "optB88-vdW single point on a slab in our DFT code, with a search for lower electronic states, 2 runs (67 to 68 atoms): 34 to 152 s each on 16 vCPUs (AMD EPYC, Intel Xeon).", "RPBE single point on a slab in our DFT code, with a search for lower electronic states, 2 runs (67 to 68 atoms): 30 to 55 s each on 16 vCPUs (AMD EPYC).", "rev-vdW-DF2 force constants of an adsorbate by finite differences in our DFT code (68 atoms): 78 s on 16 vCPUs (AMD EPYC)."]}